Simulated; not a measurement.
{"subject": "A step of wet etching: the Si–Si bond of Si(OH)₃–Si(OH)₃, attacked in water by H₂O₂, as an oxidant, with 3 further water molecules", "context": "The cluster is a free molecule that stands for one site of silicon, with no lattice to hold it. The etchant is met in peroxide baths. Clusters and etchants are crossed systematically, so this needn't be a workable etch, and one step's rate isn't a film's etch rate.", "cluster_smiles": "O[Si:1](O)(O)[Si:2](O)(O)O", "etchant_smiles": "[OH:3][OH:4]", "numbered_atoms": "1 is the centre, 2 leaves it, and 3 or an atom like it attacks, and parts from 4. Protons on N, O, S and halogens are free to move, so the names are of the starting forms.", "total_charge": 0, "method": {"search": "A learned potential (OrbMol-v2), with a correction for the solvent that we fitted to DFT, searched at random for the complexes, intermediates and saddles, with protons passing directly or by way of the other molecules. It kept only paths on which the named etchant breaks the named bond, though a water may bind the centre too, and which leave the cluster's other bonds whole. So an attack by another of the molecules, on another bond or on a capping group may be faster. Most of that search ran on a quicker network that we taught to copy the potential, which then refined the lowest. All structures are closed shells, so no path by way of radicals, or of the solid's own electrons and holes, was searched.", "structures_and_vibrations": "B3LYP-D4 in PySCF, in a C-PCM continuum of water with SMD's radii (but at least 2 Å for metals), then converged the lowest candidates, followed each saddle downhill to both its ends by relaxations in short steps, and gave the vibrations, by differences of its forces. Its basis is def2-SVP on H to F, and def2-TZVP on heavier atoms without the main groups' f functions, with diffuse functions on N, chalcogens and halogens. Every structure, vibration and energy here is from DFT or beyond. ", "energies": "Final energies are single points by PySCF, in the def2-TZVPD basis with density fitting, in SMD's continuum of water at 25 °C, with SMD18's radii for Br and I and at least 2 Å for each metal. Elements past Kr have def2's scalar-relativistic core potentials, and there is no other relativity, no spin–orbit coupling and no counterpoise correction. The second continuum is C-PCM, with 1.2 times the van der Waals radii (1.32 Å for H, and at least 2.4 Å for metals) and no surface tensions. The values in a vacuum are on the same structures. There most ions with two or more negative charges don't bind their last electrons, which only the basis holds in. CCSD(T) is a composite estimate of its basis limit in a vacuum, with ωB97M-V's solvation energy added: Hartree–Fock in quadruple zeta, MP2's correlation extrapolated from triple and quadruple zeta (both by PySCF), and Psi4's DLPNO-CCSD(T) less its local MP2 in triple zeta, with its normal cut-offs, but for a tight one on pairs and looser ones on triples. The bases are jun-cc-pV(n+d)Z for H, B to F and Al to Cl, cc-pwCVnZ for the d block, and aug-cc-pwCVnZ less its highest diffuse shell for the heavier p block, with core potentials from Cu on. The d block's outer cores and the heavier p block's d shells are correlated, and other cores are frozen. On 14 small reactions of ours, the local approximation was 0.014 eV (0.6% of their mean size) from canonical CCSD(T) on average, and at most 0.04 eV (3%), and bound every complex a little too weakly. ωB97M-V was repeated in def2-QZVPPD, as a check of the basis. Psi4 repeated ωB97M-V as a second code, with PCMSolver's IEF-PCM on the same spheres, in the median of five tilings. It began from PySCF's orbitals in a small basis, and took from PySCF SMD's surface tensions and any core potentials' integrals.", "charges_and_bond_orders": "Charges, Wiberg's bond orders (both in intrinsic atomic orbitals) and frontier levels are ωB97M-V's in SMD. Atoms are numbered by their lines in that point's own structure, and angles are in degrees.", "free_energies": "A free energy adds to each method's energy the zero-point and thermal terms of a rigid rotor and harmonic oscillator, with Grimme's free-rotor entropy for soft modes, at 1 mol/L. Each state is the lowest arrangement that was found for it, with no symmetry number or entropy of conformers, so values are for one bond. Changes of conformer and of hydrogen bonds, the moves of protons away from an intermediate's centre or within the reactants' and products' complexes, and a metal's uptake of water are all taken to be fast.", "barriers_and_rates": "The barrier is the largest rise in free energy along the path, from the separate reactants, their complex, or any intermediate that is reached before that rise's top. B3LYP-D4, with estimated thermal terms, judges which minima off the path are so reached. But where such a minimum seemed deep enough to raise the barrier, and its way in lay within about 30 kJ/mol of that top, ωB97M-V at 25 °C settles it for all methods. Every method's barrier is along the path that is lowest by ωB97M-V, which needn't be its own lowest. Rates are Eyring's, with no tunnelling or recrossing. The continuum is that of pure water at 25 °C at every temperature, which is a rough stand-in for a hot or concentrated bath, and its own entropy is counted in the energy. Bringing molecules together costs a gas's entropy here, so a barrier from the separate reactants probably grows too fast with temperature, by roughly 15 kJ/mol in 100 K, and these rates give no reliable activation energy."}, "known_errors": "These calculations missed their check against measurements, in every method. On 31 measured rates of molecules in water, ωB97M-V's barriers are 13 kJ/mol (17%) off on average, which is over a hundredfold in rate. It orders 49 of 53 clearly different pairs of molecules' rates rightly, but its differences are about as far off as the measured ones are large. Against 19 etch rates of Si, Ge and their compounds, each taken as one site's barrier, it's 27 kJ/mol (30%) off, and orders only 16 of 21 clear pairs rightly, so it doesn't predict selectivities. Its 22 activation energies are 30 kJ/mol (51%) too low on average. No molecule tested an oxidation, fluoride's attack on Si, or any bond of Si or Ge but Si–O, and nothing tested HfO₂, ZrO₂, a low-k film or any III–V compound but AlN. For Si–Si and Si–H bonds, ωB97M-V's barriers are 4 kJ/mol (5%) off on average against five etch rates of silicon, in baths with no oxidant. In our oxidations by peroxides, ωB97M-V is on average 14 kJ/mol (about 12% of the barrier) above CCSD(T) at 100 highest saddles whose O–O is over 1.7 Å, by up to 49, but on average level with it at 292 shorter ones. So a barrier with a long O–O is probably too high, and its choice between two mechanisms with unlike O–O lengths is unreliable. The products' complex is the lowest oxidised form that was found, which may lie further steps beyond the last saddle. In our own tests, three new searches in place of the one, with an earlier and less thorough way of following them up, moved 102 barriers by 4 kJ/mol (6%) on average, 13 of them by over 10, and by at most 26. Converging and vibrating the structures again in a triple-zeta basis on every atom moved 21 smaller cases' barriers by 1.2 kJ/mol (1.4%) on average, and by at most 4. The forces leave out the grid's response. Adding it, on a finer grid, moved 34 structures' free energies by 0.3 kJ/mol on average (0.4% of a typical barrier), and by at most 3.", "separate_reactants": {"about": "The zero of every level is the cluster alone at 1 mol/L, and the etchant together with its waters at 1 mol/L, each in the continuum.", "cluster": {"centre": "Si2", "centre's_charge": 1.48, "centre's_neighbours": [{"atoms": "Si2–Si5", "group": "Si(O)(O)(O), which leaves", "length_ang": 2.336, "bond_order": 0.81, "charge": 1.48}, {"atoms": "Si2–O1", "group": "OH", "length_ang": 1.647, "bond_order": 0.73, "charge": -0.92, "hydrogen_bonds_accepted": 0, "angle_from_the_leaving_atom": 113}, {"atoms": "Si2–O3", "group": "OH", "length_ang": 1.648, "bond_order": 0.73, "charge": -0.92, "hydrogen_bonds_accepted": 0, "angle_from_the_leaving_atom": 114}, {"atoms": "Si2–O4", "group": "OH", "length_ang": 1.647, "bond_order": 0.76, "charge": -0.91, "hydrogen_bonds_accepted": 0, "angle_from_the_leaving_atom": 105}], "highest_filled_eV": -10.017, "lowest_empty_eV": 0.655, "imaginary_modes_counted_as_real_per_cm": ["21i"]}, "etchant_with_its_waters": {"molecules": "H₂O₂ + 3 H₂O", "highest_filled_eV": -10.452}}, "mechanism": "oxidation in several steps", "lowest_path_found": [{"point": "the reactants' complex", "molecules": "Si₂H₆O₆ + H₂O₂ + 3 H₂O", "free_energy_at_25_C_kJ_per_mol": {"ωB97M-V": 14.1, "PBE0-D3(BJ)": 6.7, "r²SCAN-D4": 4.8, "LC-ωPBE-D3(BJ)": 16.6, "ωB97M-V in C-PCM": 8.0}, "energy_without_thermal_terms_by_ωB97M-V_kJ_per_mol": -58.0, "centre": "Si2", "centre's_charge": 1.47, "centre's_neighbours": [{"atoms": "Si2–Si5", "group": "Si(O)(O)(O), which leaves", "length_ang": 2.344, "bond_order": 0.81, "charge": 1.47}, {"atoms": "Si2–O1", "group": "OH", "length_ang": 1.644, "bond_order": 0.74, "charge": -0.93, "hydrogen_bonds_accepted": 0, "angle_from_the_leaving_atom": 113}, {"atoms": "Si2–O3", "group": "OH", "length_ang": 1.655, "bond_order": 0.71, "charge": -0.9, "hydrogen_bonds_accepted": 1, "angle_from_the_leaving_atom": 111}, {"atoms": "Si2–O4", "group": "OH", "length_ang": 1.644, "bond_order": 0.77, "charge": -0.91, "hydrogen_bonds_accepted": 0, "angle_from_the_leaving_atom": 107}]}, {"point": "saddle 1", "what": "Between the two ends of its descents, Si2–O9 forms and H22 moves from O9 to O11.", "unstable_mode_per_cm": "212i", "that_mode_mostly_changes": ["O9–H22", "O11–H22"], "free_energy_at_25_C_kJ_per_mol": {"ωB97M-V": 72.3, "PBE0-D3(BJ)": 67.8, "r²SCAN-D4": 54.7, "LC-ωPBE-D3(BJ)": 75.8, "ωB97M-V in C-PCM": 75.0}, "energy_without_thermal_terms_by_ωB97M-V_kJ_per_mol": -5.0, "note": "By ωB97M-V, with the thermal terms, it lies under a neighbouring minimum, and so is no barrier from that side.", "centre": "Si2", "centre's_charge": 1.42, "centre's_neighbours": [{"atoms": "Si2–Si5", "group": "Si(O)(O)(O), which leaves", "length_ang": 2.345, "bond_order": 0.8, "charge": 1.43}, {"atoms": "Si2–O1", "group": "OH", "length_ang": 1.682, "bond_order": 0.69, "charge": -0.9, "hydrogen_bonds_accepted": 0, "angle_from_the_leaving_atom": 119}, {"atoms": "Si2–O3", "group": "OH", "length_ang": 1.724, "bond_order": 0.62, "charge": -0.95, "hydrogen_bonds_accepted": 0, "angle_from_the_leaving_atom": 99}, {"atoms": "Si2–O4", "group": "OH", "length_ang": 1.685, "bond_order": 0.67, "charge": -0.89, "hydrogen_bonds_accepted": 1, "angle_from_the_leaving_atom": 117}, {"atoms": "Si2–O9", "group": "O(O)", "length_ang": 2.047, "bond_order": 0.32, "charge": -0.48, "hydrogen_bonds_accepted": 1, "angle_from_the_leaving_atom": 87}], "other_changing_bonds": [{"atoms": "O9–H22", "length_ang": 1.32, "bond_order": 0.33}, {"atoms": "O11–H22", "length_ang": 1.122, "bond_order": 0.51}]}, {"point": "intermediate 1", "what": "an adduct", "molecules": "Si₂H₇O₈⁻ + H₃O⁺ + 2 H₂O", "free_energy_at_25_C_kJ_per_mol": {"ωB97M-V": 76.0, "PBE0-D3(BJ)": 70.0, "r²SCAN-D4": 58.2, "LC-ωPBE-D3(BJ)": 78.9, "ωB97M-V in C-PCM": 80.1}, "energy_without_thermal_terms_by_ωB97M-V_kJ_per_mol": -6.5, "centre": "Si2", "centre's_charge": 1.43, "centre's_neighbours": [{"atoms": "Si2–Si5", "group": "Si(O)(O)(O), which leaves", "length_ang": 2.351, "bond_order": 0.79, "charge": 1.41}, {"atoms": "Si2–O1", "group": "OH", "length_ang": 1.684, "bond_order": 0.7, "charge": -0.9, "hydrogen_bonds_accepted": 0, "angle_from_the_leaving_atom": 120}, {"atoms": "Si2–O3", "group": "OH", "length_ang": 1.81, "bond_order": 0.49, "charge": -0.85, "hydrogen_bonds_accepted": 1, "angle_from_the_leaving_atom": 96}, {"atoms": "Si2–O4", "group": "OH", "length_ang": 1.695, "bond_order": 0.66, "charge": -0.88, "hydrogen_bonds_accepted": 1, "angle_from_the_leaving_atom": 116}, {"atoms": "Si2–O9", "group": "O(O)", "length_ang": 1.842, "bond_order": 0.47, "charge": -0.58, "hydrogen_bonds_accepted": 0, "angle_from_the_leaving_atom": 90}]}, {"point": "saddle 2", "what": "Between the two ends of its descents, Si5–O10 forms, Si2–Si5 breaks, O9–O10 breaks, H21 moves from O13 to O9 and H26 moves from O11 to O13.", "unstable_mode_per_cm": "428i", "that_mode_mostly_changes": ["O9–O10", "Si5–O10"], "free_energy_at_25_C_kJ_per_mol": {"ωB97M-V": 88.0, "PBE0-D3(BJ)": 73.1, "r²SCAN-D4": 38.8, "LC-ωPBE-D3(BJ)": 108.6, "ωB97M-V in C-PCM": 88.3}, "energy_without_thermal_terms_by_ωB97M-V_kJ_per_mol": 21.8, "centre": "Si2", "centre's_charge": 1.55, "centre's_neighbours": [{"atoms": "Si2–Si5", "group": "Si(O)(O)(O)(O), which leaves", "length_ang": 2.437, "bond_order": 0.6, "charge": 1.45}, {"atoms": "Si2–O1", "group": "OH", "length_ang": 1.683, "bond_order": 0.69, "charge": -0.93, "hydrogen_bonds_accepted": 0, "angle_from_the_leaving_atom": 136}, {"atoms": "Si2–O3", "group": "OH", "length_ang": 1.705, "bond_order": 0.61, "charge": -0.86, "hydrogen_bonds_accepted": 1, "angle_from_the_leaving_atom": 113}, {"atoms": "Si2–O4", "group": "OH", "length_ang": 1.711, "bond_order": 0.62, "charge": -0.94, "hydrogen_bonds_accepted": 0, "angle_from_the_leaving_atom": 89}, {"atoms": "Si2–O10", "group": "O(O)(Si)", "length_ang": 1.737, "bond_order": 0.6, "charge": -0.59, "hydrogen_bonds_accepted": 0, "angle_from_the_leaving_atom": 68}], "other_changing_bonds": [{"atoms": "Si5–O10", "length_ang": 2.405, "bond_order": 0.21}, {"atoms": "O9–O10", "length_ang": 1.629, "bond_order": 0.76}, {"atoms": "O11–H26", "length_ang": 1.033, "bond_order": 0.64}, {"atoms": "O13–H26", "length_ang": 1.518, "bond_order": 0.2}]}, {"point": "the products' complex", "molecules": "Si₂H₆O₇ + 4 H₂O", "free_energy_at_25_C_kJ_per_mol": {"ωB97M-V": -586.7, "PBE0-D3(BJ)": -569.2, "r²SCAN-D4": -587.7, "LC-ωPBE-D3(BJ)": -573.0, "ωB97M-V in C-PCM": -592.6}, "energy_without_thermal_terms_by_ωB97M-V_kJ_per_mol": -664.1, "centre": "Si2", "centre's_charge": 1.95, "centre's_neighbours": [{"atoms": "Si2–Si5", "group": "Si(O)(O)(O)(O), which leaves", "length_ang": 3.136, "bond_order": 0, "charge": 1.95}, {"atoms": "Si2–O1", "group": "OH", "length_ang": 1.634, "bond_order": 0.75, "charge": -0.91, "hydrogen_bonds_accepted": 0}, {"atoms": "Si2–O3", "group": "OH", "length_ang": 1.639, "bond_order": 0.73, "charge": -0.91, "hydrogen_bonds_accepted": 1}, {"atoms": "Si2–O4", "group": "OH", "length_ang": 1.624, "bond_order": 0.78, "charge": -0.94, "hydrogen_bonds_accepted": 0}, {"atoms": "Si2–O10", "group": "O(Si)", "length_ang": 1.633, "bond_order": 0.7, "charge": -1.03, "hydrogen_bonds_accepted": 0}]}], "barrier": {"at_25_C_kJ_per_mol": {"ωB97M-V": 88.0, "PBE0-D3(BJ)": 73.1, "r²SCAN-D4": 58.2, "LC-ωPBE-D3(BJ)": 108.6, "ωB97M-V in C-PCM": 88.3}, "range_over_the_methods_kJ_per_mol": 50.4, "that_range_as_percent_of_ωB97M-V's_barrier": 57, "by_ωB97M-V_it_runs": "from the separate reactants to saddle 2", "its_parts_by_ωB97M-V_kJ_per_mol": {"energy_in_a_vacuum": -47.0, "the_continuum": 68.8, "zero_point_energy": 6.2, "thermal_enthalpy": -5.4, "minus_T_times_entropy": 65.4}, "the_same_rise_by_the_structures'_B3LYP-D4_kJ_per_mol": 73.6, "the_same_rise_in_repeats_kJ_per_mol": {"ωB97M-V/def2-QZVPPD": 91.9, "ωB97M-V by Psi4": 88.3}}, "rates": [{"celsius": 25, "barrier_by_ωB97M-V_kJ_per_mol": 88.0, "log10_of_the_rate_per_second_with_1_mol_per_L_of_etchant": {"ωB97M-V": -2.6, "PBE0-D3(BJ)": 0.0, "r²SCAN-D4": 2.6, "LC-ωPBE-D3(BJ)": -6.2, "ωB97M-V in C-PCM": -2.7}, "log10_of_the_dilute_rate_constant_from_the_separate_reactants_by_ωB97M-V_L_per_mol_s": -2.6}, {"celsius": 80, "barrier_by_ωB97M-V_kJ_per_mol": 100.4, "log10_of_the_rate_per_second_with_1_mol_per_L_of_etchant": {"ωB97M-V": -2.0, "PBE0-D3(BJ)": 0.2, "r²SCAN-D4": 2.3, "LC-ωPBE-D3(BJ)": -5.0, "ωB97M-V in C-PCM": -2.0}}], "net_reaction": {"about": "That bond's reaction with the neutral reagent, between separate molecules in the continuum with no explicit water, each at 1 mol/L but for water, which is pure. The path's own products may differ from these, as by taking up water. Against eight measured equilibria, ωB97M-V's net reactions are 28 kJ/mol (109%) too favourable for the four in which HF replaces a borate's OH, and 6 (47%) off on average for the rest.", "smiles": "OO + O[Si](O)(O)[Si](O)(O)O >> O + O[Si](O)(O)O[Si](O)(O)O", "free_energy_at_25_C_kJ_per_mol": {"ωB97M-V": -589.3, "PBE0-D3(BJ)": -564.5, "r²SCAN-D4": -581.9, "LC-ωPBE-D3(BJ)": -577.4, "CCSD(T)": -601.1, "ωB97M-V in C-PCM": -591.5}, "energy_without_thermal_terms_by_ωB97M-V_kJ_per_mol": -610.1}, "other_saddles_or_held_points": {"about": "These are the structures' own B3LYP-D4 energies, with no thermal terms, above the reactants' complex. None is on the paths above.", "list": [{"between": ["the reactants' complex", "an intermediate with the bond whole"], "is_a_saddle": true, "energy_kJ_per_mol": 71.6, "changing_bonds_ang": ["Si–O 2.07", "O–H 1.26", "O–H 1.17"]}, {"between": ["an intermediate with the bond whole", "an intermediate with the bond whole"], "is_a_saddle": true, "energy_kJ_per_mol": 73.8, "changing_bonds_ang": ["O–H 1.27", "O–H 1.16"]}, {"between": ["intermediate 1", "an adduct"], "is_a_saddle": true, "energy_kJ_per_mol": 80.3, "changing_bonds_ang": ["O–H 1.46", "O–H 1.28", "O–H 1.05", "O–H 1.15"]}, {"between": ["the products' complex", "an adduct"], "is_a_saddle": true, "energy_kJ_per_mol": 87.7, "changing_bonds_ang": ["O–H 1.04", "Si–Si 2.43", "Si–O 2.20", "O–O 1.67", "O–H 2.88", "O–H 1.51"]}, {"between": ["the products' complex", "an intermediate with the bond whole"], "is_a_saddle": true, "energy_kJ_per_mol": 95.0, "changing_bonds_ang": ["Si–Si 2.46", "Si–O 2.34", "O–H 1.05", "O–O 1.65", "O–H 1.46"]}]}, "starts_in_the_search": 7817, "series": ["Si(OH)₃ bound to a substituted Si, in which what changes is the group that leaves", "Si(OH)₃–Si(OH)₃ with each etchant"], "structures_ang": {"the separate cluster": ["O 2.324 0.588 -0.226", "Si 0.877 0.021 -0.774", "O 1.326 -1.467 -1.319", "O 0.245 0.962 -1.968", "Si -0.762 -0.039 0.889", "O -2.054 -0.800 0.209", "O -1.147 1.452 1.476", "O -0.252 -0.780 2.270", "H 2.359 1.477 0.156", "H 0.657 -2.022 -1.749", "H 0.760 1.139 -2.772", "H -2.864 -0.937 0.726", "H -1.498 2.112 0.859", "H 0.029 -1.706 2.223"], "the reactants' complex": ["O 2.722 0.755 0.153", "Si 1.639 0.249 -0.975", "O 0.437 1.387 -0.959", "O 2.412 0.156 -2.423", "Si 0.794 -1.892 -0.531", "O 0.524 -2.139 1.061", "O 1.832 -3.119 -0.902", "O -0.597 -2.012 -1.433", "O 0.301 2.760 1.402", "O 1.105 1.809 2.130", "O -2.829 0.685 1.035", "O -1.983 0.363 -1.575", "O -0.686 -0.152 2.420", "H 2.311 1.134 0.966", "H -0.469 1.123 -1.267", "H 2.905 0.924 -2.755", "H 0.051 -1.437 1.581", "H 2.106 -3.225 -1.826", "H -1.114 -2.834 -1.408", "H 0.289 2.369 0.490", "H 0.451 1.080 2.337", "H -2.600 0.611 0.079", "H -2.971 1.632 1.186", "H -2.482 0.563 -2.381", "H -1.669 -0.566 -1.660", "H -1.504 0.158 1.937", "H -0.975 -0.379 3.318"], "saddle 1": ["O 2.898 0.546 -0.583", "Si 1.376 0.043 -1.091", "O 1.857 -0.966 -2.403", "O 0.443 1.045 -2.074", "Si 0.228 -1.547 0.195", "O 0.266 -1.168 1.815", "O -1.342 -1.695 -0.297", "O 0.854 -3.080 0.153", "O 0.794 1.441 0.287", "O 1.489 1.259 1.545", "O -1.540 1.842 0.883", "O -2.223 0.720 -1.399", "O -2.067 0.042 2.703", "H 3.643 0.084 -0.994", "H 2.405 -1.732 -2.180", "H 0.508 0.808 -3.012", "H 0.782 -0.346 1.989", "H -1.782 -0.903 -0.679", "H 0.777 -3.572 -0.678", "H -2.003 1.507 0.061", "H 2.409 1.142 1.222", "H -0.457 1.671 0.641", "H -1.784 1.198 1.627", "H -2.922 0.903 -2.045", "H -1.363 0.935 -1.831", "H -1.967 0.343 3.619", "H -1.278 -0.522 2.523"], "intermediate 1": ["O 2.971 0.484 -0.359", "Si 1.345 0.236 -0.722", "O 0.787 1.577 0.359", "O 0.535 1.026 -1.983", "Si 0.158 -1.465 0.384", "O -1.357 -1.665 -0.246", "O 0.950 -2.916 0.289", "O -0.159 -1.227 2.014", "O 1.885 -0.963 -2.011", "O 2.831 -1.942 -1.505", "O -1.640 2.051 0.631", "O -2.162 0.689 -1.541", "O -2.130 0.549 2.665", "H 3.171 1.120 0.343", "H 1.118 1.516 1.267", "H 0.713 0.648 -2.858", "H -1.763 -0.906 -0.719", "H 1.717 -2.869 -0.325", "H 0.596 -1.214 2.622", "H -2.037 1.609 -0.180", "H 3.496 -1.377 -1.060", "H -0.586 1.888 0.514", "H -1.913 1.482 1.440", "H -2.814 0.843 -2.242", "H -1.272 0.886 -1.923", "H -2.987 0.095 2.637", "H -1.452 -0.154 2.508"], "saddle 2": ["O 2.418 0.878 1.798", "Si 1.389 -0.133 0.931", "O 1.742 0.006 -0.731", "O 2.246 -1.565 1.306", "Si -0.693 -1.321 1.375", "O -1.194 -1.113 2.948", "O -0.497 -2.958 1.191", "O -2.006 -1.107 0.358", "O 0.261 2.529 0.708", "O 0.019 0.936 0.945", "O -0.012 0.461 -2.524", "O -1.681 -1.485 -2.334", "O -1.156 2.526 -1.566", "H 2.121 1.802 1.781", "H 2.452 -0.572 -1.048", "H 3.178 -1.444 1.548", "H -1.159 -0.210 3.299", "H 0.390 -3.288 1.401", "H -2.352 -0.202 0.319", "H -0.238 2.866 1.471", "H -0.655 2.636 -0.709", "H -0.673 -0.324 -2.491", "H 0.712 0.268 -1.819", "H -1.838 -1.483 -1.358", "H -1.277 -2.345 -2.532", "H -0.504 1.308 -2.195", "H -0.993 3.336 -2.073"], "the products' complex": ["O -2.605 -2.273 -0.346", "Si -1.411 -1.159 -0.387", "O -1.980 0.276 0.165", "O -0.941 -1.084 -1.940", "Si 1.304 -1.325 1.175", "O 1.407 0.248 1.602", "O 1.574 -2.228 2.509", "O 2.443 -1.668 0.063", "O 1.449 1.903 -0.754", "O -0.186 -1.637 0.580", "O 1.649 -0.354 -2.196", "O -0.886 1.253 2.526", "O -1.276 2.498 -1.170", "H -3.167 -2.332 0.442", "H -1.781 1.097 -0.358", "H -0.001 -0.835 -2.137", "H 0.605 0.647 2.045", "H 1.563 -3.195 2.436", "H 2.297 -1.281 -0.836", "H 0.512 2.167 -0.873", "H 1.473 1.440 0.109", "H 1.644 0.563 -1.802", "H 2.112 -0.295 -3.046", "H -1.237 0.826 3.322", "H -1.423 0.900 1.780", "H -1.516 2.522 -2.111", "H -1.623 3.325 -0.798"]}, "run_times": ["search by a learned potential (OrbMol-v2) plus a model of solvation (27 atoms): 647 s on 32 vCPUs (AMD EPYC).", "convergence of saddles, with the descents to their ends, by B3LYP-D4 in C-PCM water, in PySCF, 7 runs (27 atoms): 311 to 1,962 s each on 8 vCPUs (AMD EPYC, Intel Xeon).", "relaxation of the lowest candidates by B3LYP-D4 in C-PCM water, in PySCF, 4 runs (15 to 27 atoms): 308 to 552 s each on 8 vCPUs (AMD EPYC, Intel Xeon).", "vibrations by B3LYP-D4 in C-PCM water, in PySCF, 5 runs (27 atoms): 475 to 756 s each on 32 vCPUs (AMD EPYC, Intel Xeon).", "def2-TZVPD single points in PySCF, in four functionals in SMD water, and in ωB97M-V also in C-PCM and a vacuum, 9 runs (27 atoms): 538 to 926 s each on 8 vCPUs (AMD EPYC, Intel Xeon).", "search by a learned potential (OrbMol-v2) plus a model of solvation, 3 runs (13 to 15 atoms): 84 to 152 s each on 16 vCPUs (AMD EPYC).", "relaxation of the lowest candidates by B3LYP-D4 in C-PCM water, in PySCF, 4 runs (3 to 14 atoms): 17 to 353 s each on 4 vCPUs (AMD EPYC).", "vibrations by B3LYP-D4 in C-PCM water, in PySCF, 2 runs (14 to 15 atoms): 167 to 172 s each on 16 vCPUs (AMD EPYC).", "vibrations by B3LYP-D4 in C-PCM water, in PySCF, 3 runs (3 to 13 atoms): 7 to 184 s each on 4 vCPUs (AMD EPYC, Intel Xeon).", "search by a learned potential (OrbMol-v2) plus a model of solvation, 2 runs (3 to 4 atoms): 10 to 60 s each on 4 vCPUs (AMD EPYC).", "ωB97M-V/def2-QZVPPD single point in SMD water, in PySCF, 5 runs (27 atoms): 313 to 499 s each on 16 vCPUs (AMD EPYC, Intel Xeon).", "def2-TZVPD single points in PySCF, in four functionals in SMD water, and in ωB97M-V also in C-PCM and a vacuum, 5 runs (3 to 15 atoms): 18 to 320 s each on 4 vCPUs (AMD EPYC, Intel Xeon).", "ωB97M-V/def2-QZVPPD single point in SMD water, in PySCF, 2 runs (13 to 14 atoms): 65 to 176 s each on 4 vCPUs (AMD EPYC, Intel Xeon)."]}